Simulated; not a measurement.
{"formula": "MgZn3Se4", "space_group": "P-43m", "property": "a dopant's or impurity's charge states, levels and formation energy", "of": {"defect": "Ti on Mg's site"}, "series": ["Guests on Mg's site in MgZn3Se4 (P-43m)", "Ti on Mg's site in different crystals"], "results": {"r²SCAN": {"method": {"name": "r²SCAN supercell at one k-point, searched from several starting structures in PBEsol, corrected for its size, and set against HSE06's band edges, with the energies of the states that are stable or nearly so from a larger supercell of 96 atoms", "program": "VASP 6.6.1 for the supercells and the alignment of the band edges, and our DFT code for the host's permittivities, gap in HSE06 and competing phases, with our own scripts for the search, the relaxations and the size correction", "known_error": "As it's run here, against 45 measured levels of 3d metals on a site (19 in Si or Ge), this method was 0.21 eV off on average, or 17% of the gap (101% at worst), and mostly too high, where guessing mid-gap is 24% off. Any that it didn't find in the gap (8) count as at its edge. That missed our pass mark, since it often mistook the change from one guest to another. As it's run here, 30 levels of 3d metals were 0.19 eV from measured ones on average, or 22% of their mean depth, and mostly too high. Any that it didn't find in the gap (1) count as at its edge. The tests of the method as it's run here weren't blind: the calculation, and our rules for which values count, were refined after results on those cases had been seen, though nothing was fitted to them. With earlier builds and no larger supercell, a blind test passed our mark on 28 levels of Ti to Cu, nearly all in tetrahedral semiconductors, whose depths were 0.18 eV from measured ones on average (21% of the mean depth), though both in gaps of over 3.5 eV were 0.8 eV too high. Formation energies were checked only for 8 interstitial 3d metals in Si, and were 0.43 eV (16%) from measured ones on average, and mostly too low.", "formation_energies": "They are VASP's, all lowered by 0.09 eV, which is our DFT code's difference from it on single points at a charge of +1, each with its own elements. That is because VASP's PAW files here are lighter."}, "values": {"host_band_gap_in_HSE06_eV": 2.64, "stable_charges": [2, 1, 0], "transition_levels": [{"charges": "+2/+1", "above_valence_band_eV": 0.87, "below_conduction_band_eV": 1.77}, {"charges": "+1/0", "above_valence_band_eV": 1.68, "below_conduction_band_eV": 0.96}], "formation_energy_with_fermi_level_at_valence_band_top_eV": {"+2": -1.58, "+1": -0.71, "0": 0.96}, "formation_energy_with_fermi_level_in_mid_gap_eV": 0.61, "growth_for_these_energies": {"favours_the_defect": "most", "chemical_potentials_from_elements_at_0_K_eV": {"Ti": -0.95, "Mg": -1.26}, "in_equilibrium_with": ["the phases into which the crystal would decompose, in its place", "solid TiZn₁₆ from the Materials Project", "solid ZnSe from the Materials Project", "solid Ti₃Se₄ from the Materials Project", "solid MgSe from the Materials Project"]}, "unpaired_electrons": {"+2": 0, "+1": 1, "0": 2}, "further_charges_may_be_stable": true}, "bader_charges": {"method": "Bader's partition of r²SCAN's density in our DFT code, on VASP's structures and spins, in units of e. They are usually much smaller than formal charges.", "by_the_cell's_charge": {"+2": {"guest": 1.74, "atom_that_it_replaces": 1.64, "nearest_neighbours": [{"element": "Se", "count": 4, "mean_charge": -0.87, "in_the_perfect_crystal": -1.04}]}, "+1": {"guest": 1.61, "atom_that_it_replaces": 1.64, "nearest_neighbours": [{"element": "Se", "count": 4, "mean_charge": -0.93, "in_the_perfect_crystal": -1.04}]}, "0": {"guest": 1.35, "atom_that_it_replaces": 1.64, "nearest_neighbours": [{"element": "Se", "count": 4, "mean_charge": -0.96, "in_the_perfect_crystal": -1.04}]}}}, "second_code": {"method": "Our DFT code repeated the stable states in r²SCAN as single points on VASP's structures and spins, with its own PAW files and its own energies of the elements. It then searched each for a lower electronic state, with the spin free and the atoms held. The structures, the band edges, any change in a larger supercell and any hydrogen-like estimate are taken from the first calculation, so those aren't checked.", "levels_above_valence_band": {"(+2/+1)": {"VASP_eV": 0.87, "dft_eV": 0.84, "difference_as_percent_of_the_gap": -1.1}, "(+1/0)": {"VASP_eV": 1.68, "dft_eV": 1.68, "difference_as_percent_of_the_gap": 0.2}}, "formation_energy_from_the_elements_in_mid_gap": {"VASP_eV": 1.0, "dft_eV": 0.91, "difference_as_percent": -8.5}, "search_by_charge": {"+2": "It found no state more than 0.05 eV lower.", "+1": "It found no state more than 0.05 eV lower.", "0": "It found no state more than 0.05 eV lower."}}, "g0w0": {"method": "Our DFT code ran G₀W₀ from r²SCAN, without spin–orbit coupling, on the host's own cell, with a k-mesh of 3×3×3, and on the defect's closed shells, with the supercell's 48 sites and one k-point. A closed shell's quasiparticle gives the level with the atoms held, and our own code corrects that for the cell's size, taking its charge as a point. VASP's energy of the relaxation that follows is added where an electron leaves, and subtracted where one arrives. A level that takes several electrons at once is the mean of its steps. These levels weren't converged in the cell's size or checked against measurements, and a d or f level can depend strongly on the functional from which G₀W₀ starts.", "host's_gap_eV": 3.07, "levels": {"(+2/+1)": {"r²SCAN's_level_as_percent_of_HSE06's_gap": 33, "G₀W₀'s_level_above_its_valence_band_eV": 1.15, "as_percent_of_its_gap": 38, "steps": [{"from_charge": 2, "to_charge": 1, "G₀W₀'s_level_with_the_atoms_held_eV": 1.4, "r²SCAN's_relaxation_energy_eV": 0.28, "change_in_a_larger_supercell_eV": 0.04}]}}}}, "HSE06": {"method": {"name": "HSE06 supercell at one k-point, with the atoms relaxed from where r²SCAN left them after a search in PBEsol, and corrected for its size, with r²SCAN's changes of energy in a larger supercell of 96 atoms", "program": "Our DFT code, after the semilocal runs in VASP 6.6.1, with our own scripts for the search, the relaxations and the size correction", "known_error": "As it's run here, against 45 measured levels of 3d metals on a site (19 in Si or Ge), this method was 0.18 eV off on average, or 16% of the gap (101% at worst), where guessing mid-gap is 24% off. Any that it didn't find in the gap (7) count as at its edge. That missed our pass mark, since it often mistook the change from one guest to another. As it's run here, 30 levels of 3d metals were 0.18 eV from measured ones on average, or 21% of their mean depth. Any that it didn't find in the gap (5) count as at its edge. The tests of the method as it's run here weren't blind: the calculation, and our rules for which values count, were refined after results on those cases had been seen, though nothing was fitted to them."}, "values": {"host_band_gap_eV": 2.64, "stable_charges": [2, 1, 0], "transition_levels": [{"charges": "+2/+1", "above_valence_band_eV": 0.48, "below_conduction_band_eV": 2.16}, {"charges": "+1/0", "above_valence_band_eV": 1.56, "below_conduction_band_eV": 1.08}]}}, "DD-RSH-CAM": {"method": {"name": "DD-RSH-CAM supercell at one k-point, with the atoms relaxed from where r²SCAN left them after a search in PBEsol, and corrected for its size, with r²SCAN's changes of energy in a larger supercell of 96 atoms", "program": "Our DFT code, after the semilocal runs in VASP 6.6.1, with our own scripts for the search, the relaxations and the size correction", "known_error": "As it's run here, against 42 measured levels of 3d metals on a site (19 in Si or Ge), this method was 0.23 eV off on average, or 19% of the gap (89% at worst), where guessing mid-gap is 24% off. Any that it didn't find in the gap (7) count as at its edge. That missed our pass mark, since it often mistook the change from one guest to another. It gave no value for 3 more. As it's run here, 27 levels of 3d metals were 0.44 eV from measured ones on average, or 51% of their mean depth. We count that as a miss. Any that it didn't find in the gap (7) count as at its edge. It gave no value for 3 more, which may be the harder ones. The tests of the method as it's run here weren't blind: the calculation, and our rules for which values count, were refined after results on those cases had been seen, though nothing was fitted to them."}, "values": {"host_band_gap_eV": 3.37, "stable_charges": [2, 1, 0], "transition_levels": [{"charges": "+2/+1", "above_valence_band_eV": 0.45, "below_conduction_band_eV": 2.92}, {"charges": "+1/0", "above_valence_band_eV": 1.75, "below_conduction_band_eV": 1.62}], "capture_of_a_carrier": {"charge_before": 0, "captures": "hole", "zero_phonon_line_eV": 1.75, "relaxation_energy_eV": 0.39, "mean_phonon_energy_meV": 25, "huang_rhys_factor": 15.8, "classical_barrier_to_nonradiative_capture_eV": 1.18, "emission_peak_if_radiative_eV": 1.36, "emission_width_at_300_K_eV": 0.35}}}}, "formation_energy_from_the_elements_in_mid_gap": {"about": "The guest comes from its element at 0 K, and any atom that it replaces returns to its own, so no compound limits their chemical potentials. The Fermi level is in the middle of HSE06's gap, and each method has its own lowest charge there. The elements have r²SCAN's structures and magnetic orders in each method, but for weak moments and moves worth under 0.05 eV, and any change that r²SCAN found in a larger supercell is added in each. Unless it's noted otherwise, the r²SCAN and rev-vdW-DF2 values are VASP's, shifted by our DFT code's difference from it on single points in r²SCAN. The HSE06 value comes from the same code and supercells as its levels, with no dispersion forces. The rev-vdW-DF2 value comes from single points in VASP on r²SCAN's structures and spins, at each charge within 0.5 eV of the lowest in r²SCAN. HSE06's and rev-vdW-DF2's formation energies haven't been checked against measurements. HSE06's value rests on elemental Ti, and a hybrid is poorly suited to a metal with partly filled d bands.", "r²SCAN": {"program": "VASP, shifted towards our DFT code", "charge": 1, "energy_eV": 0.91}, "HSE06": {"program": "our DFT code", "charge": 1, "energy_eV": 0.54, "by_charge_with_fermi_level_at_valence_band_top_eV": {"+2": -1.26, "+1": -0.78, "0": 0.78}}, "rev-vdW-DF2": {"program": "VASP, shifted towards our DFT code", "charge": 1, "energy_eV": 1.15}, "agreement": {"on_the_sign": "they agree", "spread_eV": 0.61, "spread_as_percent_of_the_mean_size": 70}}, "explaining_quantities": {"about": "These are for the first supercell, and the charges that came out stable, except those whose energy is only an estimate. Each functional relaxes from the last one's structure, and stops once it's predicted to gain under 8 meV more (16 in r²SCAN, after its first step), so distances may be a few hundredths of an Å off its own minimum, or still the last one's. One k-point can split bonds that should be equal, by as much as 6% for a soft centre in a narrow gap, and so a splitting of that size doesn't show a real distortion. A guest's move off its site may be false too. Orbitals are Kohn–Sham ones at the supercell's one k-point, which misses the band edges, and count from that functional's own valence-band top with no correction for the cell's charge, so they aren't transition levels. The nearest atoms needn't all be bonded.", "host_band_edges_on_r²SCAN's_structure_with_the_mean_potentials_aligned": {"r²SCAN": {"valence_band_top_eV": 0.0, "conduction_band_bottom_eV": 2.12}, "HSE06": {"valence_band_top_eV": -0.35, "conduction_band_bottom_eV": 2.29}}, "host_static_permittivity_in_r²SCAN_principal_values": [8.8, 8.8, 8.8], "r²SCAN": {"moments_and_shares": "within VASP's atomic spheres", "nearest_atoms_of_the_replaced_atom_Å": {"Se": [2.54, 2.54, 2.54, 2.54]}, "by_charge": {"+2": {"nearest_atoms_Å": {"Se": [2.44, 2.44, 2.44, 2.44]}, "guest_off_its_site_Å": 0.01, "largest_move_of_a_host_atom_Å": 0.11, "the_cell's_moment_μB": 0, "highest_filled_orbital": {"eV": -0.5, "percent_on_the_guest": 0}, "lowest_empty_orbital": {"eV": 1.17, "percent_on_the_guest": 84}}, "+1": {"nearest_atoms_Å": {"Se": [2.52, 2.52, 2.52, 2.52]}, "guest_off_its_site_Å": 0.0, "largest_move_of_a_host_atom_Å": 0.06, "the_cell's_moment_μB": 1, "moment_on_the_guest_μB": 0.93, "highest_filled_orbital": {"eV": 0.8, "percent_on_the_guest": 84}, "lowest_empty_orbital": {"eV": 1.41, "percent_on_the_guest": 86}}, "0": {"nearest_atoms_Å": {"Se": [2.58, 2.59, 2.59, 2.59]}, "guest_off_its_site_Å": 0.0, "largest_move_of_a_host_atom_Å": 0.04, "the_cell's_moment_μB": 2, "moment_on_the_guest_μB": 1.62, "highest_filled_orbital": {"eV": 1.74, "percent_on_the_guest": 88}, "lowest_empty_orbital": {"eV": 3.24, "percent_on_the_guest": 68}}}}, "HSE06": {"moments_and_shares": "Hirshfeld's and Voronoi's, in our DFT code", "nearest_atoms_of_the_replaced_atom_Å": {"Se": [2.54, 2.54, 2.54, 2.54]}, "by_charge": {"+2": {"nearest_atoms_Å": {"Se": [2.41, 2.41, 2.42, 2.42]}, "guest_off_its_site_Å": 0.02, "largest_move_of_a_host_atom_Å": 0.14, "the_cell's_moment_μB": 0, "highest_filled_orbital": {"eV": -0.54, "percent_on_the_guest": 0}, "lowest_empty_orbital": {"eV": 1.94, "percent_on_the_guest": 71}}, "+1": {"nearest_atoms_Å": {"Se": [2.49, 2.49, 2.5, 2.5]}, "guest_off_its_site_Å": 0.01, "largest_move_of_a_host_atom_Å": 0.06, "the_cell's_moment_μB": 1, "moment_on_the_guest_μB": 0.93, "highest_filled_orbital": {"eV": 0.05, "percent_on_the_guest": 59}, "lowest_empty_orbital": {"eV": 2.39, "percent_on_the_guest": 75}}, "0": {"nearest_atoms_Å": {"Se": [2.55, 2.55, 2.56, 2.55]}, "guest_off_its_site_Å": 0.0, "largest_move_of_a_host_atom_Å": 0.02, "the_cell's_moment_μB": 2, "moment_on_the_guest_μB": 1.71, "highest_filled_orbital": {"eV": 1.3, "percent_on_the_guest": 77}, "lowest_empty_orbital": {"eV": 4.01, "percent_on_the_guest": 27}}}}, "DD-RSH-CAM": {"moments_and_shares": "Hirshfeld's and Voronoi's, in our DFT code", "nearest_atoms_of_the_replaced_atom_Å": {"Se": [2.53, 2.53, 2.53, 2.53]}, "by_charge": {"+2": {"nearest_atoms_Å": {"Se": [2.4, 2.4, 2.4, 2.4]}, "guest_off_its_site_Å": 0.02, "largest_move_of_a_host_atom_Å": 0.14, "the_cell's_moment_μB": 0, "highest_filled_orbital": {"eV": -0.54, "percent_on_the_guest": 0}, "lowest_empty_orbital": {"eV": 2.74, "percent_on_the_guest": 69}}, "+1": {"nearest_atoms_Å": {"Se": [2.48, 2.48, 2.48, 2.49]}, "guest_off_its_site_Å": 0.01, "largest_move_of_a_host_atom_Å": 0.05, "the_cell's_moment_μB": 1, "moment_on_the_guest_μB": 0.94, "highest_filled_orbital": {"eV": -0.42, "percent_on_the_guest": 16}, "lowest_empty_orbital": {"eV": 3.28, "percent_on_the_guest": 71}}, "0": {"nearest_atoms_Å": {"Se": [2.58, 2.58, 2.58, 2.58]}, "guest_off_its_site_Å": 0.0, "largest_move_of_a_host_atom_Å": 0.05, "the_cell's_moment_μB": 2, "moment_on_the_guest_μB": 1.77, "highest_filled_orbital": {"eV": 0.7, "percent_on_the_guest": 73}, "lowest_empty_orbital": {"eV": 4.8, "percent_on_the_guest": 16}}}}}, "structure": {"host": {"relaxed_in": "r²SCAN", "relaxed_by": "our DFT code", "cell": {"a": 5.738}, "sites": [["Mg", "1a", 0, 0, 0], ["Zn", "3c", 0, 0.5, 0.5], ["Se", "4e", 0.2562, 0.2562, 0.2562]], "starting_structure": "an ordered model of a disordered alloy, made by putting other elements into a structure from the Materials Project or the Crystallography Open Database and relaxing it with the learned potential PET-OMat"}, "defect_in_r²SCAN": {"supercell_vectors_Å": [[-5.738, -5.738, 5.738], [-5.738, 5.738, 5.738], [-5.738, 0.0, -11.475]], "the_16_nearest_atoms_from_the_guest_by_charge_Å": {"+2": [["Se", 1.41, 1.41, 1.4], ["Se", -1.41, -1.41, 1.41], ["Se", -1.41, 1.41, -1.41], ["Se", 1.41, -1.4, -1.41], ["Zn", 0.11, -2.9, 2.89], ["Zn", -0.09, -2.89, -2.9], ["Zn", -2.9, 0.07, 2.9], ["Zn", 2.91, -2.9, 0.09], ["Zn", -2.9, -2.9, -0.09], ["Zn", -0.05, 2.9, 2.92], ["Zn", 2.92, 2.9, -0.07], ["Zn", -2.92, 2.9, 0.06], ["Zn", 0.06, 2.9, -2.93], ["Zn", 2.91, 0.07, -2.92], ["Zn", 2.92, -0.09, 2.91], ["Zn", -2.92, -0.09, -2.92]], "+1": [["Se", -1.43, 1.48, -1.44], ["Se", 1.44, 1.48, 1.43], ["Se", -1.45, -1.48, 1.44], ["Se", 1.45, -1.47, -1.44], ["Zn", 0.05, -2.88, 2.89], ["Zn", -2.88, 0.04, 2.88], ["Zn", 2.9, -0.04, 2.87], ["Zn", -0.04, -2.88, -2.89], ["Zn", -2.89, -0.04, -2.89], ["Zn", 2.89, 0.03, -2.89], ["Zn", -2.89, -2.89, -0.05], ["Zn", -2.9, 2.89, 0.03], ["Zn", -0.03, 2.89, 2.9], ["Zn", 2.9, -2.89, 0.04], ["Zn", 0.04, 2.9, -2.91], ["Zn", 2.91, 2.89, -0.04]], "0": [["Se", -1.49, 1.49, -1.5], ["Se", 1.5, 1.49, 1.49], ["Se", -1.49, -1.5, 1.49], ["Se", 1.49, -1.5, -1.49], ["Zn", 0.0, 2.87, 2.88], ["Zn", -2.88, 2.87, 0.0], ["Zn", 0.01, 2.87, -2.88], ["Zn", -2.88, -0.01, 2.88], ["Zn", 2.88, 2.87, 0.0], ["Zn", -2.88, -0.02, -2.88], ["Zn", 2.88, -0.01, 2.88], ["Zn", 2.88, -0.01, -2.88], ["Zn", -2.88, -2.89, -0.01], ["Zn", 0.01, -2.89, 2.88], ["Zn", 0.0, -2.89, -2.88], ["Zn", 2.88, -2.89, 0.0]]}}}, "notes": {"on all the methods": ["Charges from +2 to −4 were calculated, in a supercell of 48 atoms whose images lie 9.9 Å apart. There, at one mean-value k-point, away from Γ, VASP relaxed 47 defect structures with PBEsol, and then, with r²SCAN, the best at each charge that the defect held. A relaxation stops, often at its first step in the second functional, once it is predicted to gain under 4 meV more in the first or 8 meV in the second (16 after its first step), and that gain is counted. One that runs out of steps may have up to 50 meV left. The size correction (after Kumagai and Oba) uses a static permittivity of 8.8. Of the structures in PBEsol, 12 began from random distortions, at charges of +2, +1 and 0. Where PBEsol left other forms near the best there, the lowest few were relaxed in r²SCAN too. Last, one in PBEsol began from the best structure of a nearby charge. That stage found no clearly lower state that is counted.", "Only the nearest neighbours are listed, so longer bonds may be left out.", "Every value leaves out spin–orbit coupling, which in r²SCAN narrows the host's gap by 0.12 eV (6%).", "The host was relaxed with its symmetry kept. On a coarser k-mesh that both codes took, VASP's gap with the supercell's PAW files differs from our DFT code's in HSE06 by −0.017 eV (−0.7%), and in DD-RSH-CAM by −0.040 eV (−1.2%).", "DD-RSH-CAM's share of exact exchange comes from the electronic permittivity in r²SCAN, and wasn't made self-consistent. Fitted to the screening in the random-phase approximation on r²SCAN's bands, its inverse range is 1.21 Å⁻¹.", "The search can still miss a lower structure. In 91 settled defects of a random sample, twelve further random starting structures at each charge that they held lowered the least energy at some Fermi level by over 0.1 eV in 11, in r²SCAN's first supercell. The median of those falls was 0.4 eV (17% of the gap), and the largest 1.9 eV. Counting unstable charges too, 27 of 424 states fell by over 0.1 eV. This record's values include no such further random structures.", "To scale any error here, 0.1 eV is 3.8% of this crystal's gap in HSE06. The tests and other runs of ours that the methods' notes cite mostly used earlier builds of the programs."], "on r²SCAN": ["At a charge of −2, HSE06's search found another spin lower, by up to 0.94 eV. That may not have been run or counted in r²SCAN, so its energy there may be too high, and a level wrong or missing.", "Aligned by the mean electrostatic potential, HSE06's valence-band top lies 0.35 eV below r²SCAN's, and its conduction-band bottom 0.17 eV above r²SCAN's, whose gap is 2.12 eV with the supercell's settings. Unless it is said below, a deep level stays put while those edges move, so its depth changes by that edge's shift.", "With r²SCAN, VASP also relaxed the states that are stable or nearly so in a larger supercell, of 96 atoms whose images lie 14.1 Å apart, and corrected them likewise. That changed their energies by −0.06 eV at +2, −0.02 eV at +1 and −0.02 eV at 0. The results include those changes, while the structures and the relaxation that follows a capture are the first cell's. Any other charge takes the change of the nearest one that was repeated. Counting from the valence-band top, the first cell alone gave (+2/+1) at 0.83 eV; (+1/0) at 1.68 eV.", "At a charge of +2, it has 4 Se at 2.44 Å, where Mg had 4 Se at 2.55 Å. At a charge of +1, with one unpaired electron and 89% of the atoms' spin on one Ti, it has 4 Se at 2.52 Å, where Mg had 4 Se at 2.55 Å. At a charge of 0, with two unpaired electrons and 92% of the atoms' spin on one Ti, it has 4 Se at 2.59 Å, where Mg had 4 Se at 2.55 Å.", "These energies put the crystal 14 meV per atom above its competing phases of other formulas, which is within the functional's error, so it is taken as level with them, which narrows the chemical potentials' range or fixes them.", "Of that relaxation, 0.12 eV is the correction for the cell's size, mostly for the ions' polarisation beyond it. The motion and its forces are only those within the cell. By the forces that set off that motion, the phonons' mean energy is 23 meV, and so the Huang–Rhys factor is 15. That makes the band 0.21 eV wide at half its height in the cold, and 0.33 eV at 300 K. The two states' parabolas cross 1.3 eV up, which is the classical barrier to capture without light. Any error in HSE06's gap passes into these energies. Stiff modes rule the phonons' mean energy, so the Huang–Rhys factor is a lower bound. This isn't the light of a transition within Ti's own d or f shells, which wasn't calculated. In our tests of an earlier version of this method in GaN, emission peaks were 0.15 to 0.9 eV too low, or 4 to 26% of its gap.", "Where Ti has a partly filled d or f shell, its levels are less sure, since r²SCAN misplaces such a shell.", "With the Fermi level at the valence-band top, the formation energy is 4.66 eV at a charge of −1, 8.57 eV at −2, 11.72 eV at −3 and 16.47 eV at −4. By these runs those charges are never stable, and in a larger cell the defect may not keep them.", "With the Fermi level less than 0.79 eV above the valence-band top its energy is below zero, so it would form until it had pushed the Fermi level back.", "HSE06 often makes so wide a gap too narrow, by a few tenths of an eV or, in the widest, by over 2 eV, so levels may lie further from one edge or both than is given, and one just inside the true gap may be missed. The edges' error also passes into the formation energies of charged states, and of those with a shallow or localised carrier.", "The chemical potentials rest on energies at 0 K in r²SCAN, by our DFT code, of the elements, the host and any competing phases, each relaxed within its symmetry and searched for lower magnetic states in small cells. Those phases were picked from lists of known and predicted crystals by earlier calculations and learned potentials' estimates, so one may have been missed. Unmeasured cells that seem to be only the host with a little of the guest weren't counted."], "on HSE06": ["Our DFT code then relaxed the perfect cell and seven of the defect's structures in HSE06, on the same lattice. The perfect cell's atoms hardly moved. The valence-band top and the gap of 2.64 eV are HSE06's by our DFT code for the crystal's own cell, whose atoms were relaxed likewise, but on a k-mesh and with its symmetry kept. That hardly changed the gap.", "At each structure's end our DFT code searched for a lower electronic state, with the net spin free. The atoms were held in that search, so it can miss a state that is lower only once they have moved. At a charge of −2 the state that counts is that search's, with two unpaired electrons, and lies 0.94 eV below the state with no net spin from which the search began, which is part of its gain on relaxing.", "With r²SCAN, VASP also relaxed the states that are stable or nearly so in a larger supercell, of 96 atoms whose images lie 14.1 Å apart, and corrected them likewise. That changed their energies by −0.06 eV at +2, −0.02 eV at +1 and −0.02 eV at 0. HSE06 wasn't run in that cell, and its energies at those charges are given the same changes. Any other charge takes the change of the nearest one that was repeated.", "No negative state was found to be stable in the gap.", "At a charge of +2, it has 4 Se at 2.41 Å, where Mg had 4 Se at 2.55 Å. At a charge of +1, with one unpaired electron and 92% of the atoms' spin on one Ti, it has 4 Se at 2.50 Å, where Mg had 4 Se at 2.55 Å. At a charge of 0, with two unpaired electrons and 86% of the atoms' spin on one Ti, it has 4 Se at 2.55 Å, where Mg had 4 Se at 2.55 Å.", "The defect's own relaxation in HSE06 gained 0.02 eV at +2, 0.02 eV at +1, 0.01 eV at 0, 0.02 eV at −1, 0.96 eV at −2, 0.01 eV at −3 and 0.03 eV at −4.", "Of that relaxation, 0.12 eV is the correction for the cell's size, mostly for the ions' polarisation beyond it. The motion and its forces are only those within the cell. By the forces that set off that motion, the phonons' mean energy is 24 meV, and so the Huang–Rhys factor is 13. That makes the band 0.21 eV wide at half its height in the cold, and 0.31 eV at 300 K. The two states' parabolas cross 1.2 eV up, which is the classical barrier to capture without light. Any error in HSE06's gap passes into these energies. Stiff modes rule the phonons' mean energy, so the Huang–Rhys factor is a lower bound. This isn't the light of a transition within Ti's own d or f shells, which wasn't calculated. This hybrid's light, as it's calculated here, wasn't checked against measurement.", "Where Ti has a partly filled d or f shell, its levels are less sure, since its starting structures and spins come from semilocal functionals, and a hybrid too can misplace such a shell.", "HSE06 often makes so wide a gap too narrow, by a few tenths of an eV or, in the widest, by over 2 eV, so levels may lie further from one edge or both than is given, and one just inside the true gap may be missed."], "on DD-RSH-CAM": ["Our DFT code then relaxed the perfect cell and seven of the defect's structures in DD-RSH-CAM, on the same lattice. The perfect cell's atoms moved by up to 0.02 Å, which gained 0.03 eV, and the defect's structures were given the same moves beforehand. The valence-band top and the gap of 3.37 eV are DD-RSH-CAM's by our DFT code for the crystal's own cell, whose atoms were relaxed likewise, but on a k-mesh and with its symmetry kept. That widened the gap by 0.01 eV. DD-RSH-CAM's share of exact exchange falls from 100% at short range to 17% at long range, which is the inverse of the crystal's electronic permittivity, and is half way between at 0.4 Å.", "At each structure's end our DFT code searched for a lower electronic state, with the net spin free. The atoms were held in that search, so it can miss a state that is lower only once they have moved. At a charge of −2 the state that counts is that search's, with two unpaired electrons, and lies 1.19 eV below the state with no net spin from which the search began, which is part of its gain on relaxing.", "With r²SCAN, VASP also relaxed the states that are stable or nearly so in a larger supercell, of 96 atoms whose images lie 14.1 Å apart, and corrected them likewise. That changed their energies by −0.06 eV at +2, −0.02 eV at +1 and −0.02 eV at 0. DD-RSH-CAM wasn't run in that cell, and its energies at those charges are given the same changes. Any other charge takes the change of the nearest one that was repeated.", "As the Fermi level rises through the gap, the defect's charge goes from +2 to +1, then 0. (+2/+1) lies 0.45 eV above the valence-band top and 2.92 eV below the conduction-band bottom. (+1/0) lies 1.75 eV above the valence-band top and 1.62 eV below the conduction-band bottom. No negative state was found to be stable in the gap.", "That puts (+2/+1) 1.77 eV and (+1/0) 0.96 eV below HSE06's conduction-band bottom.", "At a charge of +2, it has 4 Se at 2.40 Å, where Mg had 4 Se at 2.53 Å. At a charge of +1, with one unpaired electron and 94% of the atoms' spin on one Ti, it has 4 Se at 2.48 Å, where Mg had 4 Se at 2.53 Å. At a charge of 0, with two unpaired electrons and 88% of the atoms' spin on one Ti, it has 4 Se at 2.58 Å, where Mg had 4 Se at 2.53 Å.", "At a charge of 0 the defect can capture a hole from the valence-band top, which frees 1.75 eV. The atoms then move, by 2.4 amu^½ Å in mass-weighted distance, and give 0.39 eV to phonons, so the emission peaks at 1.36 eV. Of that relaxation, 0.13 eV is the correction for the cell's size, mostly for the ions' polarisation beyond it. The motion and its forces are only those within the cell. By the forces that set off that motion, the phonons' mean energy is 25 meV, and so the Huang–Rhys factor is 16. That makes the band 0.23 eV wide at half its height in the cold, and 0.35 eV at 300 K. The two states' parabolas cross 1.2 eV up, which is the classical barrier to capture without light. Any error in DD-RSH-CAM's gap passes into these energies. Stiff modes rule the phonons' mean energy, so the Huang–Rhys factor is a lower bound. This isn't the light of a transition within Ti's own d or f shells, which wasn't calculated. This hybrid's light, as it's calculated here, wasn't checked against measurement.", "Where Ti has a partly filled d or f shell, its levels are less sure, since its starting structures and spins come from semilocal functionals, and a hybrid too can misplace such a shell.", "These further numbers aren't settled. A state at a charge of −4 isn't counted, since in the hybrid even the atoms far from the defect moved a long way. If it is counted, then by DD-RSH-CAM's own states, at +2, +1, 0, −1, −2, −3 and −4, the uncounted state at a charge of −4 misses being stable by 3.63 eV."]}, "run_times": ["HSE06 single point, with a search for lower states, in our DFT code, 2 runs (48 atoms): 203 to 730 s each on 8 vCPUs (AMD EPYC, Intel Xeon).", "HSE06 relaxation, with a search for lower states, in our DFT code, 8 runs (48 atoms): 72 to 1,751 s each on 8 vCPUs (AMD EPYC, Intel Xeon).", "HSE06 band edges of the host in our DFT code, 2 runs (8 atoms): 8 to 10 s each on 16 vCPUs (AMD EPYC).", "HSE06 relaxation of the host's own cell in our DFT code (8 atoms): 14 s on 8 vCPUs (AMD EPYC).", "DD-RSH-CAM single point, with a search for lower states, in our DFT code, 2 runs (48 atoms): 267 to 1,898 s each on 8 vCPUs (AMD EPYC, Intel Xeon).", "DD-RSH-CAM relaxation, with a search for lower states, in our DFT code, 8 runs (48 atoms): 170 to 4,209 s each on 8 vCPUs (AMD EPYC, Intel Xeon).", "DD-RSH-CAM band edges of the host in our DFT code, 2 runs (8 atoms): 12 to 16 s each on 16 vCPUs (AMD EPYC).", "DD-RSH-CAM relaxation of the host's own cell in our DFT code (8 atoms): 32 s on 8 vCPUs (Intel Xeon).", "HSE06 single point of a reference in our DFT code, 2 runs (2 atoms): 21 to 37 s each on 8 vCPUs (AMD EPYC, Intel Xeon).", "r²SCAN single point, with a search for lower states, in our DFT code, 4 runs (48 atoms): 40 to 345 s each on 8 vCPUs (AMD EPYC, Intel Xeon).", "r²SCAN single point of a reference in our DFT code, 2 runs (2 atoms): 3 to 6 s each on 8 vCPUs (AMD EPYC).", "G₀W₀ of the host in our DFT code (8 atoms): 21 s on 16 vCPUs (Intel Xeon).", "G₀W₀ of a doped supercell in our DFT code (48 atoms): 97 s on 16 vCPUs (Intel Xeon)."]}